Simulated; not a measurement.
{"formula": "Fe", "space_group": "Im-3m", "property": "sound speeds, the Debye temperature, and rough estimates of the thermal conductivity", "method": {"name": "Christoffel's equation for sound, starting from the crystal as relaxed in OFR2", "program": "VASP 6.6.1", "in_general": "The elastic constants, from strained cells in the ground state's own method, give the speeds and the Debye temperature. Cahill's model gives the conductivity of a glass, and Slack's formula a rough one for the crystal, with no scattering calculated and the anharmonicity guessed from Poisson's ratio. In our test on 51 measured crystals, with r²SCAN's elastic constants, Slack's was typically off by a factor of 2.6, either way. The ground state's own program gives the stresses. Our own scripts fit the elastic constants to them, and apply the published formulas."}, "structure": {"cell": {"a": 2.797}, "sites": [["Fe", "2a", 0, 0, 0]], "relaxed_in": "OFR2", "starting_structure": "a measured one from the Crystallography Open Database"}, "values": {"longitudinal_sound_speed_of_a_polycrystal_in_km/s": null, "shear_sound_speed_of_a_polycrystal_in_km/s": null, "Debye_mean_of_the_sound_speeds_in_km/s": null, "highest_sound_speed_in_any_direction_in_km/s": null, "lowest_sound_speed_in_any_direction_in_km/s": null, "acoustic_impedance_of_a_polycrystal_in_MRayl": null, "Debye_temperature_from_the_elastic_constants_in_K": null, "least_lattice_thermal_conductivity_at_300_K_by_Cahill's_model_in_W/(m_K)": null, "lattice_thermal_conductivity_at_300_K_by_Slack's_formula_in_W/(m_K)": null}, "notes_on_the_results": {"notes": ["Sound, from the elastic constants by VASP's OFR2: not settled. A strained cell lies 4.5 meV per atom lower than it would if its stress were linear in the strain, so the stresses give no reliable elastic constants. That can happen where a strain lets an open shell's orbitals or spins settle into another state, or where the crystal is near an instability."]}, "run_times": {"this_calculation": ["The learned potential PET-OMat, finite-difference Hessian to precondition DFT's relaxation, 3 runs (1 atom): 1 s each on 4 vCPUs (Intel Xeon), summing to 3 s.", "VASP, OFR2 relaxation in a fixed cell for the elastic constants, 2 runs (1 atom, 34×34×34 k-mesh, spin-polarised, 1 step): 3.5 to 5.4 min each on 32 vCPUs.", "VASP, OFR2 relaxation in a fixed cell for the elastic constants (1 atom, 34×34×34 k-mesh, spin-polarised, 1 step): 2.1 min on 16 vCPUs (Intel Xeon).", "Together these used 5.3 vCPU-hours."]}}